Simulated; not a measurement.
{"formula": "BaIrN", "space_group": "P4_2/mmc", "property": "orbital make-up of the electronic states", "method": {"name": "r²SCAN, with Löwdin's projections of the states", "program": "our DFT code", "known_error": "In our tests on 61 crystals, our DFT code and VASP agreed within 0.05 eV on a centre and 1 point on a share nine times in ten, but another choice of orbitals often changes a share by 10 to 60% of itself, and typically moves a centre by 0.1 eV, or by 0.3 for an early metal's d and 0.7 for a metal's p."}, "notes": ["Our DFT code projects the states on free atoms' orbitals, made orthogonal by Löwdin's method, and our own script averages over energy, so counts and shares are approximate.", "A shell's centre is the mean energy of the middle 80% of its filled states, over all its element's atoms, and its marks are the means around their 10% and 90% points. Its count includes its share of the bonds, so a formally empty shell has one too.", "What a shell has below the lowest energy that is counted, as in the 2s bands of N, O and F, is left out, so its count can be short.", "Energies are from the Fermi level, and states are counted down to −12 eV, or −17 for Ba 5p. A shell may have gaps between its marks, so its centre is a mean and needn't be a level. Weight in a distant band can pull a mark far out, and the centre too.", "Densities of states are of both spins, and are converged to about 5%, except beside narrow peaks and in dips. Those at the Fermi level are averaged over about 0.1 eV, so beside a steep edge they take in its tail.", "The rest of the states lies in shells that aren't named, such as most elements' outer s, or in no orbital, as between the atoms. Most metals' empty p shells aren't projected on, so their neighbours' counts and shares take in part of that weight.", "The empty d shell of Ba is projected on for the shares, and not for the counts.", "The d shell of Ba is wide enough to take in part of the neighbours' states, so its weight at the Fermi level can be too high.", "These states are calculated without spin–orbit coupling, which would split Ba 5p and Ir 5d."], "structure": {"cell": {"a": 3.777, "c": 8.717}, "sites": [["Ba", "2e", 0, 0, 0.25], ["Ir", "2b", 0.5, 0.5, 0], ["N", "2c", 0, 0.5, 0]], "relaxed_in": "r²SCAN", "starting_structure": "a calculated one from the Open Quantum Materials Database"}, "values": {"filled_shells": {"Ba 5p": {"electrons_per_atom": 6.0, "centre_eV": -13.08, "lower_mark_eV": -13.8, "upper_mark_eV": -12.1}, "Ir 5d": {"electrons_per_atom": 7.7, "centre_eV": -2.38, "lower_mark_eV": -5.4, "upper_mark_eV": -0.9}, "N 2p": {"electrons_per_atom": 4.2, "centre_eV": -4.52, "lower_mark_eV": -7.1, "upper_mark_eV": -1.9}}, "states_at_the_fermi_level_per_eV_per_atom": 0.33, "mean_states_per_eV_per_atom_in_ranges_from_the_fermi_level": {"−1.5 to 0 eV": 0.51, "−0.3 to 0 eV": 0.33, "0 to 0.3 eV": 0.29, "0 to 1.5 eV": 0.28}, "shares_at_the_fermi_level_percent": {"Ir 5d": 45, "Ba 5d": 26, "N 2p": 22, "the rest": 7}, "states_at_the_fermi_level_per_eV_per_atom_of_its_element": {"Ba 5d": 0.26, "Ir 5d": 0.45, "N 2p": 0.22}}, "ground_state": {"method": "r²SCAN", "program": "our DFT code", "energy_above_hull_meV_per_atom": 47, "magnetic_order": "none"}, "notes_on_the_results": {"notes": ["Within 1.5 eV of the Fermi level the density of states, per eV and atom and averaged over about 0.1 eV, is highest (1.75) at the lower end of that range. Within 1.5 eV of the Fermi level it is lowest (0.25) at +0.70 eV.", "The remaining notes are on the crystal's structure and ground state.", "The crystal lies 47 meV per atom above another structure of this formula, one from our own calculations in space group P4/mmm."]}, "run_times": {"this_property": ["Our DFT code, r²SCAN single point with density of states, 2 runs (6 atoms, 400 k-points, 2,312-point k-mesh for the density of states): 31 to 32 s each on 4 vCPUs (AMD EPYC).", "Of these, the runs added for the analysis of the shells (methods run: r²SCAN) used 2.1 vCPU-minutes.", "Of these, the runs added for the analysis of the Fermi level (methods run: r²SCAN) used 2.1 vCPU-minutes.", "A calculation may also rest on runs that weren't added for it."]}}